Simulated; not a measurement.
{"formula": "Nb3Al", "space_group": "Pm-3n", "property": "sound speeds, the Debye temperature, and rough estimates of the thermal conductivity", "method": {"name": "Christoffel's equation for sound, starting from the crystal as relaxed in LAK", "program": "VASP 6.6.1", "in_general": "The elastic constants, from strained cells in the ground state's own method, give the speeds and the Debye temperature. Cahill's model gives the conductivity of a glass, and Slack's formula a rough one for the crystal, with no scattering calculated and the anharmonicity guessed from Poisson's ratio. In our test on 51 measured crystals, with r²SCAN's elastic constants, Slack's was typically off by a factor of 2.6, either way. The ground state's own program gives the stresses. Our own scripts fit the elastic constants to them, and apply the published formulas."}, "caution": "Some of these results are doubtful; see the notes after them.", "values": {"longitudinal_sound_speed_of_a_polycrystal_in_km/s": null, "shear_sound_speed_of_a_polycrystal_in_km/s": null, "Debye_mean_of_the_sound_speeds_in_km/s": null, "highest_sound_speed_in_any_direction_in_km/s": null, "lowest_sound_speed_in_any_direction_in_km/s": null, "acoustic_impedance_of_a_polycrystal_in_MRayl": null, "Debye_temperature_from_the_elastic_constants_in_K": null, "least_lattice_thermal_conductivity_at_300_K_by_Cahill's_model_in_W/(m_K)": null, "lattice_thermal_conductivity_at_300_K_by_Slack's_formula_in_W/(m_K)": null}, "structure": {"cell": {"a": 5.254}, "sites": [["Nb", "6c", 0.25, 0, 0.5], ["Al", "2a", 0, 0, 0]], "relaxed_in": "LAK", "starting_structure": "a calculated one from the Materials Project"}, "notes_on_the_results": {"notes": ["Sound, from the elastic constants by VASP's LAK: not settled. A strained cell lies 2.5 meV per atom lower than it would if its stress were linear in the strain, so the stresses give no reliable elastic constants. That can happen where a strain lets an open shell's orbitals or spins settle into another state, or where the crystal is near an instability."]}, "run_times": {"this_calculation": ["The learned potential PET-OMat, finite-difference Hessian to precondition DFT's relaxation, 4 runs (8 atoms): 1 to 9 s each on 4 vCPUs (AMD EPYC), summing to 27 s.", "VASP, LAK relaxation in a fixed cell for the elastic constants, 3 runs (8 atoms, 13×13×13 k-mesh, spin-polarised): from 88 min (6 steps) to 4.2 h (7 steps) on 32 vCPUs, summing to 8.0 h.", "VASP, LAK relaxation in a fixed cell for the elastic constants (8 atoms, 13×13×13 k-mesh, spin-polarised, 1 step): 6.4 min on 16 vCPUs (AMD EPYC).", "Together these used 258 vCPU-hours."]}}